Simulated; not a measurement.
{"formula": "Ag2MgMnO4", "space_group": "P2/m", "property": "relaxed structure and formation energy", "method": {"name": "r²SCAN+U (U = 1.7 eV on Mn)", "program": "dft", "known_error": "On oxides and halides with a U in our tests, it missed measured formation enthalpies by 0.03 eV per atom and volumes by 1% on average. Its competing phases and elements may have used any of our builds. Put on one zero, their energies agreed within 0.13 meV per atom in nine of ten, but about one magnetic run in fifty ended in another state."}, "notes": ["A learned potential took the relaxation's first steps, and DFT finished it. No distortion of lower symmetry was looked for, except any that an order of spins or orbitals brings, so the crystal may be unstable against one.", "The hull is built from a list of measured and predicted phases of these elements, in the same method. Most of those were relaxed by a learned potential and then loosely by DFT, which in a few left the potential's cell as it was.", "The energies of the metals with a U, and of O₂, F₂ and Cl₂, each have a shift that is fitted to measured formation enthalpies.", "A label such as Ag1 counts that element's sites, in the structure's order.", "The formation energy is relative to fcc Ag, hcp Mg, Mn's fitted energy and O₂'s fitted energy.", "Our list of phases has no other structure of this formula, so none was compared.", "Its gap is called direct or indirect in the zone of the magnetic cell, which is twice as large as the crystal's primitive cell and folds its bands.", "In our tests on oxides, the gap in r²SCAN with a U missed measured ones by 0.5 eV on average, and was about as often too wide as too narrow.", "r²SCAN+U can choose the wrong magnetic order, or give one to a crystal that really has none."], "values": {"formation_energy_eV_per_atom": -1.613, "energy_above_hull_meV_per_atom": 0, "band_gap_eV": 0.84, "gap_is_direct": false, "least_direct_gap_eV": 1.29, "density_g_per_cm3": 6.29, "volume_Å3_per_atom": 11.85, "magnetic_order": "antiferromagnetic", "kind_of_order_is_decided_in_this_method": true, "net_moment_μB_per_formula_unit": 0.0, "dimensions_of_bonding": 3, "is_polar": false, "nearest_neighbours_Å": {"Mn–O": 1.89, "Mg–O": 2.04, "Ag–O": 2.08}, "neighbours": {"Ag1": "2 O at 2.08 Å (180° apart) and 6 Ag (2 at 2.97 and 4 at 2.99 Å)", "Ag2": "2 O at 2.09 Å (180° apart) and 6 Ag (2 at 2.97 and 4 at 2.99 Å)", "Mg": "6 O (4 at 2.04 and 2 at 2.08 Å) [MgO₆ octahedron, angles 79 to 101°]", "Mn": "6 O (2 at 1.89 and 4 at 1.94 Å) [MnO₆ octahedron, angles 80 to 100°]", "O1": "1 Mn at 1.89 Å, 2 Mg at 2.04 Å and 1 Ag at 2.08 Å", "O2": "2 Mn at 1.94 Å, 1 Mg at 2.08 Å and 1 Ag at 2.09 Å"}, "shortest_distances_of_other_pairs_Å": {"Mg–Mg": 2.97, "Mn–Mn": 2.97, "Mg–Mn": 2.99, "Ag–Mg": 3.5, "Ag–Mn": 3.5}, "lowest_mixture_of_other_formulas": [{"formula": "MgMnO3", "space_group": "R-3", "share_of_atoms": 0.625, "formation_energy_eV_per_atom": -2.39, "structure_is_from": "the Materials Project"}, {"formula": "Ag2O", "space_group": "Pn-3m", "share_of_atoms": 0.375, "formation_energy_eV_per_atom": -0.197, "structure_is_from": "the Materials Project"}], "energy_above_that_mixture_meV_per_atom": -46}, "structure": {"cell": {"a": 5.199, "b": 2.969, "c": 6.406, "beta": 106.51}, "sites": [["Ag", "1a", 0, 0, 0], ["Ag", "1e", 0.5, 0.5, 0], ["Mg", "1f", 0, 0.5, 0.5], ["Mn", "1g", 0.5, 0, 0.5], ["O", "2m", 0.1333, 0, 0.338], ["O", "2n", 0.4085, 0.5, 0.661]], "relaxed_in": "r²SCAN+U (U = 1.7 eV on Mn)", "before_relaxation": {"source": "a calculated one, made by putting other elements into a structure from the Materials Project or the Crystallography Open Database and relaxing it with the learned potential PET-OMat", "space_group": "P2/m", "cell": {"a": 5.296, "b": 3.034, "c": 6.432, "beta": 106.32}, "sites": [["Ag", "1a", 0, 0, 0], ["Ag", "1e", 0.5, 0.5, 0], ["Mg", "1f", 0, 0.5, 0.5], ["Mn", "1g", 0.5, 0, 0.5], ["O", "2m", 0.1329, 0, 0.3381], ["O", "2n", 0.4058, 0.5, 0.6611]]}}, "notes_on_the_results": {"notes": ["Through its 6 O, Mg shares edges with 2 Mg and 4 Mn. Through its 6 O, Mn shares edges with 4 Mg and 2 Mn. That count leaves out Ag.", "Occupations of the d shells' natural orbitals, out of 1 for each spin, with U = 1.7 eV on Mn: Mn, majority 0.99 × 3, 0.52, 0.50 and minority 0.33, 0.30, 0.14, 0.12, 0.08."]}, "run_times": {"relaxation_and_ground_state": ["r²SCAN+U single point, 17 runs: from 5 s (8 atoms, 120 k-points, light settings) to 36 s (8 atoms, 384 k-points, spin-polarised) on 4 vCPUs (AMD EPYC), summing to 4.6 min.", "r²SCAN+U single point, 4 runs (spin-polarised): from 7 s (32 atoms, 36 k-points, light settings) to 16 s (16 atoms, 192 k-points) on 16 vCPUs (AMD EPYC), summing to 50 s.", "r²SCAN+U relaxation (8 atoms, 200 k-points, spin-polarised, 5 steps): 12 s on 16 vCPUs (AMD EPYC).", "r²SCAN+U single point with band energies, 3 runs (16 atoms, 192 k-points, spin-polarised): from 18 s (bands at 59 k-points) to 34 s (bands at 195 k-points) on 16 vCPUs (AMD EPYC), summing to 70 s.", "Together these used 54 vCPU-minutes."]}}